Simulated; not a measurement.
{"material": "amorphous Hf₃₁Si₂₅Al₂₂Y₂₂ oxide", "nominal_atomic_percent": {"Al": 7.91, "Hf": 11.15, "O": 64.03, "Si": 8.99, "Y": 7.91}, "how_its_cells_were_made": "The learned potential PET-MAD-S 1.6 cooled 6 melts of about 100 atoms (starting temperature 4300 to 4500 K) at 94 to 99 K/ps, with its pressure corrected to DFT's, to 45% of their starting temperature, and then to 300 K in a few ps. VASP, in r²SCAN+rVV10 without spin, then relaxed each glass's atoms and volume at 0 K. Springs kept the hot anions from pairing. So fast a quench leaves more disorder than a real glass has, and the composition may really crystallise or unmix.", "cell": "Number 4 of 6. One cell's values scatter about the glass's.", "atoms_in_the_cell": {"Al": 8, "Hf": 11, "O": 64, "Si": 9, "Y": 8}, "structure": {"method": "A learned potential's quench, last relaxed in r²SCAN+rVV10 by our DFT code.", "cubic_cell_side_angstrom": 10.667, "positions_angstrom": {"Al": [[2.55, 1.22, 5.17], [4.2, 4.16, 4.22], [7.99, 8.55, 9.62], [7.13, 5.25, 0.55], [1.87, 9.1, 4.59], [9.12, 5.1, 5.92], [6.69, 6.04, 8.67], [9.37, 5.32, 9.47]], "Hf": [[4.65, 1.6, 10.55], [8.43, 9.06, 6.0], [2.0, 7.22, 10.27], [4.87, 9.11, 4.58], [5.97, 1.38, 3.13], [3.45, 3.14, 7.19], [4.01, 6.46, 7.12], [4.16, 6.99, 2.3], [7.59, 6.99, 3.68], [1.0, 8.01, 7.13], [8.25, 2.61, 10.2]], "O": [[3.44, 2.68, 4.93], [7.43, 2.71, 3.58], [9.33, 1.44, 0.68], [2.69, 0.88, 10.52], [0.88, 10.01, 3.33], [3.82, 7.99, 5.94], [9.44, 0.94, 3.33], [8.69, 2.07, 8.3], [1.39, 3.54, 7.81], [4.08, 1.91, 8.62], [3.24, 5.79, 0.41], [3.17, 8.23, 0.84], [8.14, 5.03, 3.37], [6.22, 5.74, 2.08], [5.77, 0.27, 4.69], [10.41, 4.34, 4.97], [1.43, 5.96, 6.73], [2.76, 7.44, 8.37], [0.39, 0.64, 8.99], [5.07, 9.13, 2.29], [10.06, 3.71, 10.13], [7.25, 9.52, 8.31], [0.62, 10.33, 0.8], [7.36, 3.66, 1.3], [8.18, 6.94, 8.98], [9.12, 7.54, 2.4], [6.04, 5.48, 7.13], [9.78, 5.02, 7.6], [8.1, 8.99, 4.04], [6.95, 0.16, 1.75], [7.65, 4.6, 9.46], [2.99, 8.15, 3.46], [9.8, 8.44, 7.31], [5.68, 5.79, 10.18], [1.17, 8.95, 9.24], [5.59, 7.36, 3.86], [0.82, 7.73, 5.04], [8.9, 5.86, 0.54], [5.03, 10.18, 10.52], [6.39, 8.71, 6.11], [0.96, 2.0, 2.44], [8.44, 6.69, 5.48], [5.2, 3.37, 2.89], [3.63, 4.9, 5.89], [3.78, 4.81, 8.61], [3.33, 5.42, 3.28], [0.08, 5.31, 2.48], [5.5, 7.53, 8.31], [7.06, 8.57, 0.48], [2.37, 1.43, 6.89], [0.79, 1.42, 4.95], [3.16, 10.44, 4.38], [6.53, 1.66, 9.71], [4.86, 10.19, 7.57], [1.68, 9.69, 6.41], [7.93, 3.86, 6.15], [0.6, 5.9, 9.24], [5.56, 2.94, 6.68], [0.45, 7.32, 0.82], [4.38, 1.11, 1.92], [4.48, 3.54, 0.23], [9.33, 9.45, 10.19], [8.7, 0.3, 6.33], [5.94, 4.72, 4.64]], "Si": [[6.39, 4.22, 6.13], [5.86, 8.96, 7.64], [0.15, 10.0, 9.95], [0.74, 5.01, 7.85], [10.01, 6.46, 1.6], [0.36, 0.89, 3.48], [6.71, 4.15, 2.94], [5.99, 9.67, 1.03], [4.27, 4.92, 10.18]], "Y": [[1.37, 5.76, 4.36], [2.81, 10.19, 1.75], [9.54, 3.36, 3.12], [0.73, 2.06, 0.21], [10.39, 1.57, 7.08], [9.07, 9.92, 1.93], [2.86, 10.63, 8.39], [6.85, 1.22, 7.54]]}}, "density": {"method": "The volume that VASP's r²SCAN+rVV10 gave after the learned potential's quench.", "known_error": "It was 4% from the measured density (root mean square) in 45 oxide glasses and dense films.", "g_per_cm3": 5.7}, "thermal_conductivity": {"method": "Calculated by the harmonic theory of Allen and Feldman, in r²SCAN+rVV10 without spin, by our plane-wave PAW DFT code. That relaxed the cell's atoms again at its volume, to 0.003 eV/Å, and found its force constants by perturbation theory, at 500 eV and Γ. They were interpolated to 4×4×4 wavevectors, with the long-ranged forces of the Born charges. A mode's diffusivity sums its couplings to the others by the heat flux, and we gave that sum's delta function a Gaussian's standard deviation of 1.3 meV, which is four spacings of the lower half of the modes. The modes have Bose–Einstein statistics, and the structure is frozen at every temperature. Anharmonicity, the long free paths of sound waves, any electrons' heat and a film's interfaces are left out.", "known_error": "It usually reads low, and it failed its check on films. For about 55 bulk oxide glasses at room temperature, it gave a median 0.8 of the measured value, and 0.65 to 1.1 for eight in ten. About a quarter of those were measured as diffusivities, which we multiplied by our own heat capacities. For 19 oxide and nitride films the median was 0.8 too, but that range was 0.5 to 1.6, and it predicted the changes between one laboratory's films no better than assuming none. In–Zn and In–Ga–Zn oxides read 0.45 to 0.75, and no oxide of Hf or Zr could be checked. Other temperatures are nearly unchecked, and the cold values can be much lower still, as Si₃N₄'s was at 100 K.", "at_300_k_w_per_m_k": 0.837, "along_x_y_and_z_at_300_k_w_per_m_k": [0.853, 0.795, 0.862], "by_temperature_w_per_m_k": {"100 K": 0.41, "150 K": 0.57, "200 K": 0.689, "250 K": 0.775, "300 K": 0.837, "400 K": 0.917, "500 K": 0.963, "600 K": 0.991}}, "dielectric_response": {"method": "Perturbation theory in r²SCAN+rVV10 by our DFT code, on a shifted 2×2×2 mesh, with the ions' part from the harmonic modes at Γ. One soft mode can dominate that part in a cell.", "known_error": "These weren't themselves checked against measurements. In 356 oxide cells both constants were a median 2% above those of a method in VASP, whose static constant erred by about 25% against measured oxides. That one was 1.6 to 1.8 times too high for five of nine films with much La or Zr, and only 0.4 to 0.6 of the four highest measured constants, those of Nb₂O₅, SrTa₂O₆, LaLuO₃ and a bismuth borate.", "electronic_dielectric_constant": 3.49, "static_dielectric_constant": 14.8, "mean_born_charges_e": {"Al": 2.94, "Hf": 4.7, "O": -2.11, "Si": 3.29, "Y": 3.8}}, "run_times": ["r²SCAN+rVV10 relaxation, perturbation theory with a field and Allen–Feldman sums in our DFT code (100 atoms): 543 s on 16 vCPUs (AMD EPYC)."]}